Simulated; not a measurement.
{"formula": "BiCrO4", "space_group": "Cmmm", "property": "Bader charges", "method": {"name": "r²SCAN+U (U = 1 eV on Cr), with Bader's analysis of the density", "program": "our DFT code", "known_error": "In our tests on over 100 crystals, our DFT code's and VASP's mean charges of an element differed by 0.01 e in the median, and by about 0.3 e at most, in perchlorates, where our DFT code's match a calculation with all the electrons."}, "notes": ["A Bader charge is not an oxidation state: in a salt it's usually smaller, and in an alloy it also counts how the atoms share the space.", "Our own script averages the atoms' charges, and gives any maximum of the density on a bond between two like atoms of a non-metal or metalloid to those atoms.", "The values leave out spin–orbit coupling.", "The remaining notes are on the crystal's structure and ground state.", "In our tests on oxides, the gap in r²SCAN with a U missed measured ones by 0.5 eV on average, and was about as often too wide as too narrow.", "r²SCAN+U can choose the wrong magnetic order, or give one to a crystal that really has none."], "caution": "The crystal's structure or ground state is in some doubt; see the notes after the results.", "values": {"mean_charges_e": {"Bi": 2.64, "Cr": 1.95, "O": -1.15}, "mean_basin_volumes_Å3": {"Bi": 12.4, "Cr": 8.0, "O": 12.5}}, "structure": {"cell": {"a": 6.545, "b": 6.675, "c": 3.232}, "sites": [["Bi", "2a", 0, 0, 0], ["Cr", "2c", 0.5, 0, 0.5], ["O", "4g", 0.3169, 0, 0], ["O", "4j", 0, 0.2044, 0.5]], "relaxed_in": "r²SCAN+U (U = 1 eV on Cr)", "starting_structure": "a calculated one from the Open Quantum Materials Database"}, "ground_state": {"method": "r²SCAN+U", "program": "our DFT code", "energy_above_hull_meV_per_atom": 145, "magnetic_order": "antiferromagnetic"}, "notes_on_the_results": {"notes": ["The remaining notes are on the crystal's structure and ground state.", "Another structure of this formula, one built by analogy with a form of BiVO₄, in space group I4_1/a, lies 83 meV per atom below the crystal.", "In its magnetic order, a distortion shifts atoms by up to 0.01 Å, which is averaged out in the structure that is given."]}, "run_times": {"this_property": ["Our DFT code, r²SCAN+U single point with Bader charges (12 atoms, 648 k-points, spin-polarised): 49 s on 16 vCPUs (Intel Xeon)."]}}